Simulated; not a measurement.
{"formula": "Ba2TiNbO6", "space_group": "Fm-3m", "property": "surface energy and work function", "of": {"face": "(1 0 0)", "termination": "half a plane of Ba2O2, with TiNbO4 at 2.03 Å beneath it as cut"}, "method": {"name": "r²SCAN on a slab", "program": "dft", "known_error": "In our r²SCAN tests, work functions were 0.2 eV too low on average and up to 0.7 (37 faces of 16 crystals), and five elements' mean surface energies within 21% of measurement; compounds' are untested."}, "notes": ["The surface stress is rough: in our test on one face of a metal, it went from 0.8 to 1.9 N/m with the mesh and the thickness.", "The cut leaves half of one plane on each side, and a face that ends in a whole plane can have very different values.", "The cut breaks 36.6 Ba–O (2.86 Å) and 6.1 Ti–O (2.02 Å) bonds per nm², for the two new faces together.", "The slab's atoms weren't shaken in DFT, so any distortion that orders the orbitals at the face may have been missed. In our tests with a U on six faces whose ions have a choice of orbitals, shaking lowered two surface energies, by 12 and 23%.", "The slab is bare and stoichiometric. A learned potential (PET-OMat) chose its cut and starting positions, from which r²SCAN relaxed it. A reconstruction may have been missed, and no other thickness was tried."], "caution": "Some of these results are doubtful; see the notes after them.", "structure": {"cell": {"a": 8.097}, "sites": [["Ba", "8c", 0.25, 0.25, 0.25], ["Ti", "4a", 0, 0, 0], ["Nb", "4b", 0.5, 0.5, 0.5], ["O", "24e", 0.2493, 0, 0]], "relaxed_in": "r²SCAN", "starting_structure": "a calculated one from the Alexandria database", "slab": {"atoms": 30, "thickness_A": 12.1, "surface_cell": {"a": 5.73, "b": 5.73, "gamma": 90.0}}}, "values": {"surface_energy_J_per_m2": 1.45, "work_function_eV": 1.2, "tensile_surface_stress_averaged_over_directions_N_per_m": 2.4, "outer_atoms_move_out_from_slab_middle_A": {"Ba": -0.14, "O": -0.02}}, "ground_state": {"method": "r²SCAN", "program": "dft", "energy_above_hull_meV_per_atom": 0, "magnetic_order": "none"}, "notes_on_the_results": {"notes": ["Those differ slightly, which adds to the error of any difference between the runs, and can by itself fail a check.", "A work function as low as this is doubtful, and the real one is probably higher.", "In r²SCAN+U (U = 1.4 eV on Ti) the crystal is a metal. Here it's relaxed and cut without the U, which our slabs keep only for closed shells, or for magnets with a clear gap. The slab's d or f electrons may still have settled in other orbitals than the crystal's, which isn't checked directly.", "Another cut of this face gives 1.21 J/m², as the mean of its two sides."]}, "run_times": {"this_property": ["The learned potential PET-OMat, first guess at the structure, which DFT may not use (10 atoms): 9 s on 4 vCPUs (AMD EPYC).", "The learned potential PET-OMat, screening and relaxations of candidate slabs, 4 runs (at most 112 atoms): from 27 s (1 face) to 1.8 min (8 faces) on 16 vCPUs (Intel Xeon), summing to 3.6 min.", "r²SCAN relaxation in a fixed cell (30 atoms, 49 k-points, cell with vacuum, 5 steps): 2.6 min on 16 vCPUs (Intel Xeon).", "r²SCAN single point, 2 runs (30 atoms, 100 k-points, cell with vacuum): 41 s each on 16 vCPUs (AMD EPYC).", "r²SCAN single point, 2 runs (10 atoms): 51 s (1,700 k-points) and 2.5 min (1,610 k-points) on 4 vCPUs (AMD EPYC).", "r²SCAN single point, 3 runs: from 29 s (40 atoms, 70 k-points, cell with vacuum) to 65 s (60 atoms, 60 k-points, cell with vacuum) on 16 vCPUs (AMD EPYC), summing to 2.5 min.", "r²SCAN relaxation in a fixed cell, 3 runs (cell with vacuum): from 24 s (30 atoms, 49 k-points, 7 steps) to 57 s (60 atoms, 28 k-points, 7 steps) on 16 vCPUs (AMD EPYC), summing to 1.9 min.", "Together these used 3.4 vCPU-hours.", "These runs were for 4 cuts of its faces together."]}}